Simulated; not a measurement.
{"formula": "ZnAl2O4", "space_group": "Fd-3m", "property": "the optical frequencies, with the atoms that move in each", "method": {"name": "lattice dynamics at Γ, starting from the crystal as relaxed in r²SCAN+D4", "program": "our DFT code", "run_in": "r²SCAN+D4", "as_run": ["Our DFT code calculated the vibrations at Γ from displacements in r²SCAN+D4, for the relaxed crystal."], "in_general": "The harmonic frequencies at the zone centre of the primitive cell are calculated in the ground state's own method and magnetic order, for a metal or an insulator. They leave out the longitudinal shift, anharmonicity and the rest of the zone, so they can't show that a crystal is stable. Against 15 or more crystals' measurements, r²SCAN's and HSE06's highest frequency was typically 2 or 3% off, more if soft. Our DFT code gives the force constants, or VASP the forces on displaced atoms, from which our own scripts take them. The scripts impose the crystal's symmetry and the acoustic sum rule, and find the modes."}, "notes": ["Our DFT code calculated the vibrations at Γ from displacements in r²SCAN+D4, for the relaxed crystal."], "structure": {"origin_choice": 2, "cell": {"a": 8.058}, "sites": [["Zn", "8a", 0.125, 0.125, 0.125], ["Al", "16d", 0.5, 0.5, 0.5], ["O", "32e", 0.2641, 0.2641, 0.2641]], "relaxed_in": "r²SCAN+D4", "starting_structure": "a measured one from the Crystallography Open Database"}, "values": {"lowest_optical_vibration_at_Γ_in_cm⁻¹": 195, "highest_vibration_at_Γ_without_the_longitudinal_shift_in_cm⁻¹": 788}, "notes_on_the_results": {"notes": ["Optical vibrations at Γ in cm⁻¹, each with the element that has the largest share of its kinetic energy: 195 (×3, 94% Zn), 222 (×3, 56% Zn), 258 (×3, 79% Al), 365 (×3, 100% O), 401 (×2, 100% Al), 426 (×2, 100% O), 477 (×3, 79% O), 489 (×3, 62% Al), 513 (×3, 95% O), 553 (×3, 50% O), 609 (×2, 100% O), 664 (×3, 58% O), 666 (×3, 99% O), 676 (100% Al), 777 (100% O), 788 (100% O). In a polar crystal these are the transverse frequencies.", "Each element's frequency in cm⁻¹, if one of its atoms moved in every primitive cell, all in step, with the other atoms held, as a root mean square over sites and directions: Zn 230, Al 459 and O 536. The root mean square of all the frequencies at Γ, with the three acoustic ones as zero, is 481 cm⁻¹."]}, "run_times": {"this_calculation": ["Our DFT code, r²SCAN+D4 finite-difference Γ-point phonons with their ground state (14 atoms, 4×4×4 k-mesh): 47 s on 4 vCPUs (AMD EPYC)."]}}